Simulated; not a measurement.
{"title": "A matched pair for the selective deposition of Ru: Ru(PhEt)(Et-chd), with no inhibitor, on H-terminated Si and on SiO₂", "precursor": "Ru(PhEt)(Et-chd) [(1-ethyl-1,4-cyclohexadiene)(ethylbenzene)ruthenium]", "co-reactant": "H₂ [hydrogen]", "series": ["Selective deposition: Ru(PhEt)(Et-chd) [(1-ethyl-1,4-cyclohexadiene)(ethylbenzene)ruthenium], with no inhibitor, on two surfaces. The first is each member in turn, and the second is amorphous SiO₂ with 4.1 OH per nm²", "Selective deposition: each precursor, with no inhibitor, on two surfaces. The first is Si(100)-(2×1), with one H on each dimer atom, and the second is amorphous SiO₂ with 4.1 OH per nm²"], "method": "Plane-wave PAW DFT, on periodic slabs. Learned potentials quenched any glass and proposed the poses and paths, and r²SCAN+rVV10 refined the lowest, so it gives the structures, bond lengths and charges. The other functionals' energies are single points on those structures, with hybrids only where the slab has a gap. A lower pose or path may exist, and only a few sorts of first reaction were searched.", "known_errors": "Such calculations failed our test of whether they predict a measured selectivity. A kinetic rule, which we fixed beforehand, turned their energies into a call of growth on one surface, on the other, or with no selectivity. It was right for 22 of 50 published cases (44%), where always saying “no selectivity” is right for 25. Of the 25 selective cases it got 6 and had 3 backwards, and it called 9 of the other 25 selective. Where all the functionals agreed it was right for 19 of 38. On 24 further cases it got 11, as does that same guess. This tests the slabs, the energies and that rule together, and says nothing of any one energy's accuracy. The simpler comparisons of rates that are given here weren't tested themselves, and neither they nor the methods' agreement should be read as a forecast of whether or where a film grows. Each surface is one small, ideal patch, which is taken to stay as it is. A rate is that of the most reactive site that was found, however scarce, so a face with few such sites can seem as reactive as one with many. Steps, grain boundaries, dirt, later reactions, the precursor's decomposition in the gas and the growth of nuclei are left out, so a ratio of first steps' rates isn't a film's selectivity. This method's transition states missed our check against measurements: r²SCAN+rVV10 put 18 of 19, mostly of small molecules on silicon and metals, lower against the gas than experiments do, and was off by 0.38 eV on average (76% of their mean size, or 3.7 decades in a rate at 250 °C), and rev-vdW-DF2 by 0.30 eV (59%). A second check judged r²SCAN+rVV10's mean errors by pass marks that we fixed beforehand. Its measurements are mostly of small molecules, and its desorptions mostly of weakly bound ones, near 200 K. The 55 free-energy barriers to desorption from metals were 22% off, mostly too high, which passes, but is no better than guessing one value for all (rev-vdW-DF2 was 30% off, mostly too low, and misses). Without Au and Ag r²SCAN+rVV10's error is 32%, which would miss. The 31 on bare oxides and graphite were 18% off, which passes (rev-vdW-DF2 was 29% off, and misses). The 20 prefactors of desorption were 1.5 decades off, mostly too high, which only just passes, but is no better than guessing one value for all. The 16 free-energy barriers to a first reaction on metals were 26% off, mostly too low, which misses (rev-vdW-DF2 was 26% off, mostly too low, and misses). The 14 free-energy barriers to a layer's decomposition on metals were 51% off, mostly too high, which misses, and is no better than guessing one value for all (rev-vdW-DF2 was 50% off, and misses). The worst was four times too high, in a perfect layer that left its fragments no free site, and 3 more layers gave no value. The 10 chances that a precursor reacts at a collision were 4.2 decades off, too high in 8, which misses, and is no better than guessing one value for all (rev-vdW-DF2 was 4.0 decades off, too high in 8, and misses). About half of those references are our estimates from the dose that saturates a face, whereas the calculation is for its best site. The 12 chances that H₂ or CH₄ reacts at a collision with a metal were 1.6 decades off, too high in 12, which passes (rev-vdW-DF2 was 1.0 decades off, too high in 10, and passes). The 43 full layers' densities were 27% off, which misses. On metals the outcome was right for 42 of 43 molecules that react on heating, and 18 of 27 that leave whole, which misses. Another 5 of its slowest cases hadn't ended. No rate was checked for a precursor of Mo, Ru or Hf, on a native oxide, or for any precursor on a layer. Our H-terminated Si(100) is taken to keep all its H, but a dimer's loss of H₂ costs only 2.2 eV on average in r²SCAN+rVV10. So a hot face has some bare dimers, whose reactions are left out, and can outweigh those that are given. The SiO₂ slab isn't in its lowest form. The values here count from the slab as it was prepared, unless they say otherwise.", "definitions": "Energies are electronic ones, in eV, with no zero-point term. A binding energy, a top and a reaction energy count from the surface and the molecule apart, and are negative where they lie lower. A reaction's top is its highest saddle, or what stands in for one, and its products may lie higher still. Its barrier is that top above the whole molecule's bound state, as it's given. No barrier was searched between that state and the gas or a path's start, so the desorption barrier is taken as the binding's size. A reaction's values are those of the site where its path was followed, and its product may lie lower at another. A table of the fastest reaction's rates takes each method's own fastest at each temperature. A star marks what is bound to the surface, and ·H a molecule or ligand that has taken up a hydrogen.", "rates": {"about": "Rates are by transition-state theory, from each named method's energies on r²SCAN+rVV10's structures, with a value for each temperature. The spread is the range of the methods' logarithms. rev-vdW-DF2 and optB88-vdW are close kin, so their agreement shows little. Gases are ideal, with their translation, rigid rotation, symmetry number and spin. Calculated vibrations are r²SCAN+rVV10's harmonic ones, of the whole molecule and of the surface's light atoms that it engages. A small imaginary one counts as real, and any under 50 cm⁻¹ is raised to that. Estimated vibrations come from a rule of ours, which turns a gas's rigid motions into soft vibrations and is fitted to calculated ones, so their prefactors are only typical ones. On 919 calculated states, most of them outside that fit, it misses the free energy's thermal part by 12% on average (about 13-fold in a rate at 280 °C), and by far more with bulky ligands, so it's shifted to match a like calculated state where there is one. Where H₂ meets a precursor's fragment, the estimate for a top or an added product is instead the median of the like calculated ones, which misses those by 7% on average. Every site is taken to cover 0.2 nm², to match the calculated one, to ignore its neighbours and to trap each molecule that strikes it while it's empty. Desorption follows from that by detailed balance. “At once” marks a constant over kT/h, about 10¹³ s⁻¹, where this theory fails and no spread is given. A reaction's rate is how fast an unreacted site is converted for good, if that were its only reaction. A product can fall back until its by-product leaves, or until a further step uses it up, which is assumed to take a second. Only the time that a site spends unreacted is counted, so a rate can exceed that step's. The rate includes the wait for a molecule, so it can't exceed the collisions, and methods that all reach that limit may still differ on the barrier. Tunnelling, other conformers and a weakly bound molecule's free gliding are left out, so the spread isn't the whole error. These are single steps on an ideal face, and not rates of growth.", "celsius": [150, 250, 350], "pressures_Pa": {"precursor": 10, "co-reactant": 100}}, "surfaces": {"H-terminated Si": {"is": "Si(100)-(2×1), with one H on each dimer atom", "note": "This is the flat monohydride, whereas a wafer that was last cleaned in HF is rougher and richer in H.", "slab's_band_edges_from_the_vacuum_eV": {"r²SCAN+rVV10": {"highest_filled": -5.24, "lowest_empty": -3.56}, "HSE06-D3(BJ)": {"highest_filled": -5.49, "lowest_empty": -3.37}}}, "SiO₂": {"is": "amorphous SiO₂ with 4.1 OH per nm²", "note": "This is one patch of 1.5 nm² of one glass, whose sites differ from each other and from other patches'. It has strained small rings, and hollows about 5 Å deep.", "its_form_here": "These are the values of another form of the surface, 0.02 eV below the prepared one in r²SCAN+rVV10, to which it relaxed once a molecule was taken off.", "slab's_band_edges_from_the_vacuum_eV": {"r²SCAN+rVV10": {"highest_filled": -7.92, "lowest_empty": -1.73}, "HSE06-D3(BJ)": {"highest_filled": -8.86, "lowest_empty": -1.54}}}}, "co_reactant_on_the_clean_surface": {"H-terminated Si": {"cell": "1.18 nm², 80 atoms before the gas, 2×2 k-points and 510 eV", "whole_molecule": {"shortest_distances_Å": {"its H to the face's H": 2.64}, "binding_energy_eV": {"r²SCAN+rVV10": -0.04, "rev-vdW-DF2": -0.05, "optB88-vdW": -0.07, "HSE06-D3(BJ)": -0.08, "ωB97M-V": -0.08, "spread": "0.04 eV"}, "vibrations": "calculated", "desorption": {"log10_prefactor_per_second_at_250_C": 12.4, "log10_rate_constant_per_second": {"r²SCAN+rVV10": ["at once", 12.9, 12.8], "rev-vdW-DF2": [12.8, 12.8, 12.7], "optB88-vdW": [12.6, 12.6, 12.6], "HSE06-D3(BJ)": [12.5, 12.5, 12.4], "ωB97M-V": [12.5, 12.5, 12.5], "spread": [null, 0.4, 0.4]}}}, "fastest_reaction_by_r²SCAN+rVV10_at_250_C": {"equation": "H₂ → H* + H*, opening one of the face's Si–Si bonds", "sort": "scission of its H–H bond", "lengths_at_its_top_Å": {"H–H, parting": 0.88, "Si–Si, parting": 3.15, "H–Si, forming": 1.79}, "barrier_eV": {"r²SCAN+rVV10": 2.54, "rev-vdW-DF2": 2.47, "optB88-vdW": 2.51, "ωB97M-V": 2.72}, "top_eV": {"rev-vdW-DF2": 2.42, "optB88-vdW": 2.44, "HSE06-D3(BJ)": 2.42, "ωB97M-V": 2.64}, "reaction_energy_eV": {"r²SCAN+rVV10": -0.21, "rev-vdW-DF2": -0.17, "optB88-vdW": -0.25, "HSE06-D3(BJ)": -0.23, "ωB97M-V": -0.33, "spread": "0.16 eV (76%)"}, "vibrations": "calculated", "log10_prefactor_per_second_at_250_C": 10.6}, "log10_rate_of_the_fastest_reaction_per_site_per_second": {"r²SCAN+rVV10": [-25.9, -20.1, -16.2], "rev-vdW-DF2": [-24.8, -19.3, -15.5], "optB88-vdW": [-25.2, -19.5, -15.7], "HSE06-D3(BJ)": [-24.8, -19.3, -15.5], "ωB97M-V": [-27.5, -21.5, -17.3], "spread": [2.7, 2.2, 1.8]}}}, "co_reactant_on_what_the_precursor_leaves_at_250_C": {"SiO₂": {"the_fragment": "It's the product of O–H* + Ru(PhEt)(Et-chd) → O–Ru(PhEt)(Et-chd·H)*. The fragment is taken as given. By r²SCAN+rVV10 at 250 °C and 10 Pa it forms at 10^3.9 s⁻¹ for each site, and falls back at 10^7.6 s⁻¹. That first reaction has doubts of its own. ·H₂ marks a ligand that has taken up two hydrogens. An atom that is called the face's may be the fragment's.", "cell": "1.45 nm², 140 atoms before the gas, 1×1 k-points and 540 eV", "whole_molecule": {"shortest_distances_Å": {"its H to the face's O": 2.64}, "bader_charge_of_the_bound_molecule_e": 0.0, "binding_energy_eV": {"r²SCAN+rVV10": -0.07, "rev-vdW-DF2": -0.08, "optB88-vdW": -0.11, "HSE06-D3(BJ)": -0.09, "ωB97M-V": -0.09, "spread": "0.04 eV"}, "vibrations": "calculated", "desorption": {"log10_rate_constant_per_second": {"r²SCAN+rVV10": ["at once", "at once", "at once"], "rev-vdW-DF2": ["at once", "at once", "at once"], "optB88-vdW": [12.9, 12.9, 13.0], "HSE06-D3(BJ)": ["at once", "at once", 13.1], "ωB97M-V": ["at once", "at once", 13.1]}}}, "fastest_reaction_by_r²SCAN+rVV10_at_250_C": {"equation": "Ru(PhEt)(Et-chd·H)* + H₂ → RuH(PhEt)(Et-chd·H)* + H*, with that H on an atom that held the fragment, and then RuC₁₆H₂₄ leaves to the gas", "doubts": ["Some of these results are doubtful; see the notes after them."], "sort": "scission of its H–H bond across the fragment's bond to the face", "lengths_at_its_top_Å": {"H–H, parting": 0.75, "H–O, forming": 2.53, "Ru–H, forming": 3.1}, "barrier_eV": {"r²SCAN+rVV10": 0.83, "rev-vdW-DF2": 0.83, "optB88-vdW": 0.8, "HSE06-D3(BJ)": 0.71, "ωB97M-V": 0.74, "spread": "0.12 eV (14%)"}, "reaction_energy_with_the_by_product_in_the_gas_eV": {"r²SCAN+rVV10": 1.11, "rev-vdW-DF2": 1.04, "optB88-vdW": 1.51, "HSE06-D3(BJ)": 1.09, "ωB97M-V": 1.23, "spread": "0.47 eV (42%)"}, "desorption_barrier_of_the_by_product_eV": {"r²SCAN+rVV10": 1.49, "rev-vdW-DF2": 1.35, "optB88-vdW": 1.76, "HSE06-D3(BJ)": 1.61, "ωB97M-V": 1.59, "spread": "0.41 eV (28%)"}, "vibrations": "calculated and estimated", "log10_prefactor_per_second_at_250_C": 12.2, "notes_on_the_results": {"doubts": ["Its saddle is very loose, or another motion's.", "Its by-product was taken away and the rest relaxed. A short scan of any bond that held it met nothing harder than the reaction itself, but no saddle was searched for, so the rate is an upper limit.", "A path with a saddle 0.68 eV lower was passed over, for its poorer product or its other stages."]}}, "log10_rate_of_the_fastest_reaction_per_site_per_second": {"r²SCAN+rVV10": [-4.1, -2.4], "rev-vdW-DF2": [-4.1, -2.4], "optB88-vdW": [-3.3, -1.9], "HSE06-D3(BJ)": [-1.9, -0.7, 0.1], "ωB97M-V": [-3.2, -1.7, -0.4]}, "other_reactions": [{"equation": "Ru(PhEt)(Et-chd·H)* + H₂ → RuH(PhEt)* + Et-chd·H₂", "r²SCAN+rVV10": {"reaction_energy_with_the_by_product_in_the_gas_eV": 0.34}, "notes_on_the_results": {"doubts": ["A path with a saddle 0.34 eV lower was passed over, for its poorer product or its other stages."]}}, {"equation": "Ru(PhEt)(Et-chd·H)* + H₂ → Ru(Et-chd·H)(H₂)* + PhEt", "doubts": ["Some of these results are doubtful; see the notes after them."], "r²SCAN+rVV10": {"reaction_energy_with_the_by_product_in_the_gas_eV": 1.36}, "notes_on_the_results": {"doubts": ["Its top is a constrained structure, and no saddle."]}}]}}, "run_times": {"about": "Measured hours of all the calculations that this pair draws on, most of which other records share. A card is a GPU.", "programs": ["dft", "dft", "PET-MAD-S 1.6.0", "dft-python", "simple-dftd3 1.7"], "r²SCAN+rVV10": {"core_hours": 1138.94, "card_hours": 0.61}, "rev-vdW-DF2": {"core_hours": 30.72}, "optB88-vdW": {"core_hours": 29.48}, "HSE06-D3(BJ)": {"core_hours": 102.16, "card_hours": 0.17}, "ωB97M-V": {"core_hours": 465.59, "card_hours": 0.44}, "searches, and other runs": {"core_hours": 450.41, "card_hours": 0.43}}}